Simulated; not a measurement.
{"formula": "C4H10Cl4HfSe2", "space_group": "P2_1", "property": "band gap", "method": {"name": "HSE06, without phonons or spin–orbit coupling, but for the values that name the coupling", "program": "dft", "known_error": "In our tests on crystals of molecules or rare-gas atoms, HSE06's gap was 2 to 4.6 eV narrower than our G₀W₀'s and 3.8 narrower than one measured band gap, though 0.3 above one edge of absorption."}, "notes": ["The change that spin–orbit coupling makes to the gap is from HSE06 made self-consistent with it."], "structure": {"cell": {"a": 7.407, "b": 11.528, "c": 8.067, "beta": 116.03}, "sites": [["Hf", "2a", 0.1816, -0.0008, 0.2578], ["C", "2a", 0.0253, 0.0882, 0.7456], ["C", "2a", 0.3083, 0.3542, 0.6537], ["C", "2a", 0.3994, 0.8813, 0.9517], ["C", "2a", 0.449, 0.0077, 0.9503], ["H", "2a", 0.0582, 0.1225, 0.6362], ["H", "2a", -0.0116, -0.0035, 0.7265], ["H", "2a", 0.0973, 0.6364, 0.2472], ["H", "2a", 0.2198, 0.3063, 0.7081], ["H", "2a", 0.2474, 0.8602, 0.8508], ["H", "2a", 0.2762, 0.4465, 0.6462], ["H", "2a", 0.2822, 0.3211, 0.5186], ["H", "2a", 0.4049, 0.5312, 0.9398], ["H", "2a", 0.4489, 0.0313, 0.819], ["H", "2a", 0.504, 0.8274, 0.9235], ["Se", "2a", 0.2584, 0.1136, 0.981], ["Se", "2a", 0.4096, 0.825, 0.1846], ["Cl", "2a", 0.0361, 0.6504, 0.7443], ["Cl", "2a", 0.0772, 0.3957, 0.9939], ["Cl", "2a", 0.1996, 0.8725, 0.4938], ["Cl", "2a", 0.4891, 0.0998, 0.442]], "relaxed_in": "r²SCAN+rVV10", "starting_structure": "a measured one from the Crystallography Open Database"}, "values": {"band_gap_eV": 4.56, "gap_type": "direct", "valence_top_at": "Γ", "conduction_bottom_at": "Γ", "least_direct_gap_eV": 4.56, "band_gap_with_spin_orbit_eV": 4.53, "least_direct_gap_with_spin_orbit_eV": 4.53}, "ground_state": {"method": "r²SCAN+rVV10", "program": "dft", "energy_above_hull_meV_per_atom": 53, "band_gap_eV": 3.76, "band_gap_with_spin_orbit_eV": 3.72, "magnetic_order": "none"}, "run_times": {"this_property": ["HSE06 single point with band energies (42 atoms, 12 k-points, bands at 6 k-points): 45 s on 32 vCPUs (Intel Xeon).", "HSE06 single point with band energies (42 atoms, 8 k-points, bands at 1 k-point): 88 s on 16 vCPUs (Intel Xeon).", "HSE06+SOC single point with band energies (42 atoms, 8 k-points, bands at 1 k-point): 3.2 min on 32 vCPUs (Intel Xeon).", "Together these used 2.5 vCPU-hours."]}}